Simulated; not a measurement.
{"step": "NH3* → NH2* + H*", "covered_by": "Me-amd*, 4 in the cell, or 2.5 a nm²", "abbreviations": {"Me-amd": "N,N'-dimethylacetamidinate, C4H9N2"}, "face": "Rh(111)", "about": "Part of a network of reactions for the thermal atomic layer deposition of Rh on itself. The slab was cut from the crystal at rev-vdW-DF2's lattice (a = 3.811 Å), and is 6.6 Å thick, with its lowest 50% of atoms held. In rev-vdW-DF2's tests of this slab with Cl, CO and an adatom, a finer k-mesh than the energies' moved an energy of adsorption by up to 0.01 eV (0.6%), a wider cell (where the site was the same) by 0.04 eV (2.1%), and more held layers by 0.06 eV (3.0%), where the percentages are of those energies' mean size. The clean slab has no moment in rev-vdW-DF2, but r²SCAN+rVV10 has a magnetic state that is 3 meV an atom lower, which isn't used.", "method": "Plane-wave PAW DFT in our DFT code. rev-vdW-DF2 made the structures and vibrations, from starts that learned potentials proposed, and r²SCAN+rVV10, optB88-vdW and RPBE are single points on those structures. optB88-vdW is close kin to rev-vdW-DF2, so their agreement shows little. RPBE has no dispersion, so it binds large fragments too weakly, to the slab and to each other. A star marks what is adsorbed. Energies are electronic, with no zero-point energy unless they say so. PET-MAD ran with D3 dispersion. The slab is Rh100, with its lowest 50 atoms held, in a cell of 1.57 nm² by 25 Å, with a dipole correction. Its k-mesh is 2×2 shifted for structures and 3×3 for energies, which are extrapolated from a Gaussian smearing of 0.2 eV. Each energy had a search for lower electronic states. rev-vdW-DF2's also tested for a magnet, and the other methods have spin only where it found one. In a bond or a structure the slab's atoms are marked (s) and the layer's (l), and z is from the slab's highest atom under the layer alone. Atoms count as bonded within 1.22 times the sum of their covalent radii plus 0.1 Å, and hollows of different stacking aren't told apart. Wavenumbers are with the slab held still, so by the reduced mass the stretch of a bond to one of its atoms is too low, by up to about half where that atom is much the lighter. The layer is held still too, so the stretch of a heavy atom's bond to one of its light atoms can be several times too low. The layer's copies are spectators, and whatever the equation names is added to them. Every structure has that same count, which stay whole on the slab but are arranged anew, and its energy is taken against the layer alone, as its own search arranged it, which needn't be the lowest way. What is added can squeeze the spectators into the rest of a small cell, which can cost more than on a wide face at this coverage. Only a metal atom that is added, bare or in a complex, may bond to spectators, and not if one of its ligands is their like. Any other bond to one counts as another species, and so as another step. Whether such a layer would form, or last at a process's temperature, isn't tested here. Each reactant and product is at its lowest found, in a cell of its own with the whole layer.", "the_layer_alone_in_rev-vdW-DF2": {"copies_by_their_bonds": {"N to 1 Rh (×2)": 4}}, "search": "The learned potential PET-MAD began 18 scans and 40 guesses with the bonds half made, tried tops in 64 further arrangements of the spectators, and refined the lowest. DFT tried 3 of its lowest paths, and a lower one may exist. Moves between sites, of the spectators too, are taken to be faster than the step.", "known_errors": ["Against 15 barriers of small molecules on Ru, Rh, Ir and NiAl, derived from measurements (three are those of functionals that match molecular beams, one of them RPBE), the mean absolute error was 0.41 eV (46% of the mean size) in rev-vdW-DF2, 0.50 (55%) in r²SCAN+rVV10, 0.35 (39%) in optB88-vdW and 0.16 (18%) in RPBE. On average rev-vdW-DF2 put the 7 from the gas 0.56 eV (77%) too low, the 5 splittings on the surface 0.29 eV (31%) too low and the 3 recombinations 0.28 eV (22%) too high. In rev-vdW-DF2, 29 differences between them of over 0.2 eV (0.87 on average) were 58% off, and 86% had the right sign. So rev-vdW-DF2 missed our pass mark (0.2 eV and 25%, with differences under 50% off and 85% right in sign). RPBE met it. Trends between faces are barely tested. No measured case had a halogen, a precursor or a large ligand, or was on Mo or a silicide.", "That check is of clean faces. Among spectators only two values were checked, water's binding among O on Ru and CO's barrier to burning among O on Rh (with 0.44 of a layer, against the measured 0.5), and the mean absolute error was 0.18 eV (20% of the mean size) in rev-vdW-DF2, 0.33 (37%) in r²SCAN+rVV10, 0.18 (21%) in optB88-vdW and 0.27 (30%) in RPBE. These are too few for a pass.", "A lower arrangement may exist. A fragment that is no step's reactant has seldom had such a start.", "Of 161 random states and tops on covered faces, a search twice as long from another seed found one lower by over 0.1 eV for 29 (18%), by 1.12 eV at most, and only a higher one for 25. It found one for 1 of the 2 that had none.", "In 14 random cases with no spin in the narrower cells, VASP's r²SCAN+rVV10 gave the saddles' heights over their two ends within 0.008 eV of this program's on average (1.0% of their mean size), and 0.04 eV at worst."], "outcome": "The top is a saddle that was converged on DFT's forces, with a negative curvature along its mode. DFT relaxations from its two sides gave the structures before and after it. Those could stop at 0.05 eV/Å, so either may be a shelf and no true minimum.", "top_above_the_reactants_eV": {"covered": {"rev-vdW-DF2": 1.24, "r²SCAN+rVV10": 1.31, "optB88-vdW": 1.29, "RPBE": 1.24, "range": "0.07 eV, 6% of their mean size (0.07 eV without RPBE)"}, "clean": {"rev-vdW-DF2": 1.37, "r²SCAN+rVV10": 1.38, "optB88-vdW": 1.42, "RPBE": 1.52}}, "top_above_the_free_molecule_eV": {"covered": {"rev-vdW-DF2": 0.41, "r²SCAN+rVV10": 0.33, "optB88-vdW": 0.42, "RPBE": 1.19, "range": "0.86 eV, 146% of their mean size (0.09 eV without RPBE)", "signs": "agree"}, "clean": {"rev-vdW-DF2": 0.23, "r²SCAN+rVV10": 0.12, "optB88-vdW": 0.29, "RPBE": 0.93}}, "top_above_the_products_eV": {"covered": {"rev-vdW-DF2": 1.26, "r²SCAN+rVV10": 1.39, "optB88-vdW": 1.24, "RPBE": 1.21, "range": "0.18 eV, 14% of their mean size (0.15 eV without RPBE)"}, "clean": {"rev-vdW-DF2": 1.23, "r²SCAN+rVV10": 1.33, "optB88-vdW": 1.24, "RPBE": 1.22}}, "reaction_energy_eV": {"covered": {"rev-vdW-DF2": -0.02, "r²SCAN+rVV10": -0.08, "optB88-vdW": 0.05, "RPBE": 0.03, "range": "0.13 eV, of values near zero (0.13 eV without RPBE)", "signs": "differ"}, "clean": {"rev-vdW-DF2": 0.13, "r²SCAN+rVV10": 0.05, "optB88-vdW": 0.19, "RPBE": 0.29}}, "rise_of_the_top_from_the_clean_face_eV": {"rev-vdW-DF2": 0.18, "r²SCAN+rVV10": 0.22, "optB88-vdW": 0.13, "RPBE": 0.26, "range": "0.13 eV, 66% of their mean size (0.09 eV without RPBE)", "signs": "agree"}, "rates": {"about": "By transition-state theory, at kT/h over the highest in free energy of the top and the two sides, with no tunnelling, diffusion or count of equivalent paths. Where two fragments meet, a constant is per site, and is to be multiplied by both coverages. The adsorbate's atoms vibrate harmonically on a rigid slab, with imaginary modes and those under 50 cm⁻¹ raised to that, which understates the entropy of what is loosely bound. They leave out the layer's own vibrations and the entropy of its arrangements.", "°C": [200, 300, 400], "forward": {"rev-vdW-DF2_zero_point_change_to_the_top_eV": -0.29, "rev-vdW-DF2_prefactor_over_the_top_at_300_°C_per_s": "1.4e+13", "log10_rate_constant_per_s": {"rev-vdW-DF2": [2.9, 4.7, 6.1], "r²SCAN+rVV10": [2.1, 4.1, 5.6], "optB88-vdW": [2.3, 4.3, 5.7], "RPBE": [2.8, 4.7, 6.1], "range": [0.8, 0.6, 0.5], "range_without_RPBE": [0.8, 0.6, 0.5]}}, "backward": {"rev-vdW-DF2_zero_point_change_to_the_top_eV": -0.11, "rev-vdW-DF2_prefactor_over_the_top_at_300_°C_per_s": "4.7e+13", "log10_rate_constant_per_s": {"rev-vdW-DF2": [1.3, 3.6, 5.2], "r²SCAN+rVV10": [-0.1, 2.4, 4.2], "optB88-vdW": [1.6, 3.8, 5.3], "RPBE": [1.8, 4.0, 5.5], "range": [1.9, 1.6, 1.3], "range_without_RPBE": [1.7, 1.4, 1.1]}}, "from_the_gas": {"about": "Of an ideal gas that is trapped at every collision, and then either leaves or takes this step, on 15 sites a nm². It assumes a free way to where the path begins, which may be a ready hole in the layer, so the real chance may be orders of magnitude lower.", "collisions_per_site_and_s_at_10_Pa": [20000.0, 18000.0, 16000.0], "log10_chance_per_collision_if_the_way_in_is_free": {"rev-vdW-DF2": [-5.3, -4.7, -4.3], "r²SCAN+rVV10": [-4.5, -4.1, -3.7], "optB88-vdW": [-5.5, -4.9, -4.4], "RPBE": [-13.6, -11.6, -10.2], "range": [9.1, 7.5, 6.5], "range_without_RPBE": [1.0, 0.8, 0.7]}}}, "in_rev-vdW-DF2": {"apart": {"NH3*": "N to 1 Rh", "H*": "H to 3 Rh", "NH2*": "N to 2 Rh"}, "along_the_path": {"before": {"eV_against_the_top_on_the_structures_mesh": -1.23, "parting_N1–H3_Å": 1.02, "bonded": "N to 1 Rh"}, "top": {"eV_against_the_top_on_the_structures_mesh": 0.0, "parting_N1–H3_Å": 1.66, "bonded": "N to 1 Rh; H to 2 Rh"}, "after": {"eV_against_the_top_on_the_structures_mesh": -1.07, "parting_N1–H3_Å": 2.5, "bonded": "N to 2 Rh; H to 3 Rh"}}, "at_the_top": {"bonds_to_the_slab_Å": {"N1–Rh(s)": [2.04], "H3–Rh(s)": [1.82, 1.86]}, "own_bonds_Å": {"N1–H2": 1.02, "N1–H4": 1.02}, "bader_charge_e": -0.22, "bader_charges_e": {"N1": -0.96, "H2": 0.34, "H3": 0.05, "H4": 0.34}, "work_function_eV": {"the_layer_alone": 3.09, "with_it": 3.04}, "wavenumbers_cm-1": "880i 108 178 315 401 456 546 674 914 1406 3314 3449", "to_the_nearest_spectators_Å": ["H3–H(l) 2.96", "H2–H(l) 3.16", "H4–H(l) 3.16"], "structure_Å": "N1 0.00 0.00 1.90; H2 -0.23 -0.82 2.47; H3 -1.31 0.62 1.10; H4 0.61 0.66 2.40; Rh(s) 0.51 -0.39 -0.04; Rh(s) -0.84 1.94 -0.12; Rh(s) -2.20 -0.41 -0.12; H(l) -3.37 0.24 3.21; H(l) -1.92 -3.39 3.17; H(l) 1.58 3.41 3.60"}}, "notes": ["Some of the clean face's values are from a cell of another width."], "run_times": ["a search for a fragment's layers with the learned potential PET-MAD (220 atoms): 6,507 s on 16 vCPUs (AMD EPYC).", "anneals by molecular dynamics, and relaxations with a learned potential, and not DFT (160 atoms): 91 s on one shared H100.", "relaxations with a learned potential, and not DFT (160 atoms): 2 s on one shared H100.", "rev-vdW-DF2 relaxation of a slab in our DFT code, 4 runs (160 atoms): 304 to 665 s each on 16 vCPUs (AMD EPYC).", "rev-vdW-DF2 single point on a slab in our DFT code, with a search for lower electronic states, 3 runs (160 to 164 atoms): 145 to 2,271 s each on 16 vCPUs (AMD EPYC, Intel Xeon).", "a search for a fragment's poses with the learned potential PET-MAD (104 atoms): 98 s on 16 vCPUs (AMD EPYC).", "a search for a step's saddles with the learned potential PET-MAD, 2 runs (104 to 164 atoms): 1,232 to 3,752 s each on 16 vCPUs (AMD EPYC, Intel Xeon).", "a search for a fragment's poses among spectators with the learned potential PET-MAD (164 atoms): 1,272 s on 16 vCPUs (Intel Xeon).", "rev-vdW-DF2 search for a saddle and its ends in our DFT code, with the learned potential PET-MAD choosing the steps (164 atoms): 3,283 s on 16 vCPUs (Intel Xeon).", "r²SCAN+rVV10 single point on a slab in our DFT code, with a search for lower electronic states, 2 runs (160 to 164 atoms): 426 to 447 s each on 16 vCPUs (AMD EPYC).", "optB88-vdW single point on a slab in our DFT code, with a search for lower electronic states, 2 runs (160 to 164 atoms): 123 to 275 s each on 16 vCPUs (AMD EPYC, Intel Xeon).", "RPBE single point on a slab in our DFT code, with a search for lower electronic states, 2 runs (160 to 164 atoms): 105 to 175 s each on 16 vCPUs (AMD EPYC).", "rev-vdW-DF2 force constants of an adsorbate by finite differences in our DFT code (164 atoms): 1,256 s on 16 vCPUs (AMD EPYC)."]}